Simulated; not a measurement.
{"formula": "AgCuNi2F8", "space_group": "Cmmm", "property": "magnetic ground state among collinear orders", "method": {"name": "r²SCAN", "program": "dft", "known_error": "On oxides and halides that come out as metals without a U in our tests, it told rightly whether a magnet has a net moment or is an antiferromagnet in 25 of 44, and gave moments to 32 of 38 that have no magnetic order. Its competing phases and elements may have used any of our builds. Put on one zero, their energies agreed within 0.13 meV per atom in nine of ten, but about one magnetic run in fifty ended in another state."}, "notes": ["The moments are spins alone, and a site's is that within a sphere whose radius is about 0.4 of its atom's shortest bond.", "A label such as F2 counts that element's sites, in the structure's order.", "The polarisation is averaged over about 0.1 eV.", "Without a U, r²SCAN can turn an insulating oxide or halide with moments into a metal.", "r²SCAN can give a metal moments that are too large, or that the real one lacks, and can choose the wrong order."], "caution": "Some of these results are doubtful; see the notes after them.", "structure": {"cell": {"a": 6.631, "b": 6.781, "c": 6.378}, "sites": [["Ag", "2a", 0, 0, 0], ["Cu", "2d", 0, 0, 0.5], ["Ni", "4l", 0, 0.5, 0.2597], ["F", "4i", 0, 0.322, 0], ["F", "4j", 0, 0.3091, 0.5], ["F", "8o", 0.2049, 0, 0.2861]], "relaxed_in": "r²SCAN", "starting_structure": "a calculated one from the Alexandria database"}, "values": {"magnetic_order": "ferrimagnetic", "kind_of_order_is_decided_in_this_method": true, "net_moment_μB_per_formula_unit": 2.0, "magnetisation_T": 0.16, "site_moments_μB": {"Ag": -0.37, "Cu": -0.89, "Ni": 1.64, "F2": 0.04, "F3": -0.05}, "spin_polarisation_at_fermi_level_percent": 100, "whole_band_gap_of_the_insulating_spin_eV": 2.77, "list_of_orders": [{"order": "the ground state's order (spins opposed in none of the Ni–Ni pairs at 3.07 Å, none of the Ag–Cu pairs at 3.22 Å, all of the Cu–Ni pairs at 3.65 Å and all at 3.72 Å)", "energy_meV_per_magnetic_atom": -49}, {"order": "spins opposed in none of the Ni–Ni pairs at 3.07 Å, all of the Ag–Cu pairs at 3.22 Å, all of the Cu–Ni pairs at 3.65 Å and none at 3.72 Å", "energy_meV_per_magnetic_atom": -32}, {"order": "spins opposed in all of the Ni–Ni pairs at 3.07 Å, none of the Ag–Cu pairs at 3.22 Å, half of the Cu–Ni pairs at 3.65 Å and half at 3.72 Å", "energy_meV_per_magnetic_atom": -30}, {"order": "Ag and Ni opposed to Cu (spins opposed in none of the Ni–Ni pairs at 3.07 Å, all of the Ag–Cu pairs at 3.22 Å, all of the Cu–Ni pairs at 3.65 Å and all at 3.72 Å)", "energy_meV_per_magnetic_atom": -29}, {"order": "Ag opposed to Cu and Ni (spins opposed in none of the Ni–Ni pairs at 3.07 Å, all of the Ag–Cu pairs at 3.22 Å, none of the Cu–Ni pairs at 3.65 Å and none at 3.72 Å)", "energy_meV_per_magnetic_atom": -7.1}, {"order": "parallel spins", "energy_meV_per_magnetic_atom": 0}]}, "ground_state": {"method": "r²SCAN", "program": "dft", "energy_above_hull_meV_per_atom": 38}, "notes_on_the_results": {"notes": ["By their coarse meshes of k-points, the list's energies can be several meV off.", "Spins are parallel out to 3.31 Å, and opposed in all of the Cu–Ni pairs at 3.65 Å and in all of the Ag–Ni pairs at 3.71 Å.", "This is the lowest state found from 19 collinear starts. The list's distances and energies, per Ag or Cu or Ni atom, are from rougher runs with fewer k-points, on the structure relaxed from parallel spins. With the two compared states relaxed and with the full k-points, this state lies 55 meV per Ag or Cu or Ni atom below parallel spins. The list leaves out further states, from −25 up.", "The ground state's Fermi level lies about 0.3 eV below a gap of about 0.3 eV, with 1 hole between them for every 12 atoms. It is a half-metal, with its gap in the minority spin."]}}